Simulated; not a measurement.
{"formula": "Pr2USe5", "space_group": "Pnma", "property": "surface energy and band edges", "of": {"face": "(1 1 0)", "termination": "Se, with Se at 0.10 Å, Se at 0.21 Å, Se at 0.72 Å and 2 Pr at 1.00 Å beneath it as cut"}, "method": {"name": "r²SCAN+rVV10 on a slab", "program": "our DFT code", "known_error": "Magnets with a gap are untested, and on ten faces of other crystals ionisation energies were on average 0.8 eV too low in r²SCAN and 0.4 eV off in HSE06, and up to 1.7 and 1.1 too low."}, "notes": ["The slab was started in the crystal's magnetic order, and no other was tried at the face.", "Its f electrons can settle in other orbitals than the crystal's, which isn't checked directly. In our tests that moved a metal's surface energy by about 0.1 J/m², and made an oxide's far too high.", "The moments are sizes, for each element's outermost atoms, however deep those lie. Each is within a sphere whose radius is about 0.4 of its atom's shortest bond, so a change in that bond at the face changes the value by that alone.", "The cut breaks 10.1 Pr–Se (3.06 to 3.22 Å) and 3.4 U–Se (2.79 to 2.88 Å) bonds per nm², for the two new faces together.", "The slab's atoms weren't shaken in DFT, so any distortion that orders the orbitals at the face may have been missed. In our tests with a U on six faces whose ions have a choice of orbitals, shaking lowered two surface energies, by 12 and 23%.", "The band edges leave out the 4f levels of Pr, which may really lie in the gap and set the ionisation energy or the affinity.", "The slab is bare and stoichiometric. A learned potential (PET-OMat) chose its cut and starting positions, from which r²SCAN+rVV10 relaxed it, with its middle held. A reconstruction may have been missed.", "The remaining notes are on the crystal's structure and ground state.", "Pr is calculated as trivalent, with its 4f electrons held in the core, so their moment and levels are left out. Its PAW file is pslibrary's, regenerated with an added f projector that was set by agreement with VASP.", "A partly filled 5f shell has several states in r²SCAN, and a calculation can end in one that is up to 0.1 eV per atom above the lowest, with another gap and another ranking of the magnetic orders.", "The ground state's moments on uranium are the spins alone, without the orbital moments that spin–orbit coupling brings. The real moments on uranium, and their order, may be quite different, or they may vanish.", "r²SCAN puts the filled 5f levels of uranium too high and the empty ones too low, so the real gap may be much wider than r²SCAN's.", "r²SCAN+rVV10 can choose the wrong magnetic order, or give one to a crystal that really has none."], "caution": "Some of these results are doubtful; see the notes after them.", "values": {"surface_energy_J_per_m2": 0.79, "ionisation_energy_eV": 4.93, "electron_affinity_eV": 4.61, "gap_at_face_eV": 0.32, "tensile_surface_stress_averaged_over_directions_N_per_m": 0.8, "outer_atoms_move_out_from_slab_middle_A": {"Se": -0.11}, "moment_within_spheres_of_topmost_atoms_μB": {"U": 2.03}, "their_moment_within_spheres_in_the_crystal_μB": {"U": 1.95}}, "structure": {"cell": {"a": 12.394, "b": 8.493, "c": 7.883}, "sites": [["Pr", "8d", 0.1775, 0.0006, 0.0249], ["U", "4c", 0.4895, 0.25, 0.0752], ["Se", "4c", 0.2147, 0.25, 0.3043], ["Se", "4c", 0.3152, 0.25, 0.8304], ["Se", "4c", 0.4993, 0.25, 0.4575], ["Se", "8d", 0.094, 0.0437, 0.6647]], "relaxed_in": "r²SCAN+rVV10", "starting_structure": "a calculated one from the Materials Project", "slab": {"atoms": 96, "thickness_A": 21.0, "surface_cell": {"a": 7.88, "b": 15.02, "gamma": 90.0}}}, "ground_state": {"method": "r²SCAN+rVV10", "program": "our DFT code", "energy_above_hull_meV_per_atom": 0, "magnetic_order_without_4f_moments": "antiferromagnetic", "kind_of_order_is_decided_in_this_method": false}, "notes_on_the_results": {"notes": ["Those differ slightly, which adds to the error of any difference between the runs, and can by itself fail a check.", "A calculation of the band edges in HSE06 failed.", "Spin–orbit coupling is left out, which can narrow the gap, and move a band edge by up to about 1 eV if that has U character.", "The remaining notes are on the crystal's structure and ground state.", "The magnetic order is undecided, since the lowest states are too close to rank with confidence.", "The gap depends on the order: in r²SCAN+rVV10 and on the same k-points, another state, with a net moment of 2.0 μB per formula unit, has a gap that is 0.09 eV narrower.", "A further run in VASP shows that spin–orbit coupling may open, close or invert a gap in the ground state."]}, "run_times": {"this_property": ["The learned potential PET-OMat, first guess at the structure, which DFT may not use (32 atoms): 11 s on 4 vCPUs (AMD EPYC).", "The learned potential PET-OMat, screening and relaxations of candidate slabs, 4 runs: from 63 s (at most 96 atoms, 1 face) to 9.0 min (at most 96 atoms, 14 faces) on 16 vCPUs (AMD EPYC), summing to 15 min.", "Our DFT code, r²SCAN+rVV10 relaxation in a fixed cell, 8 runs (spin-polarised, cell with vacuum): from 2.5 min (32 atoms, 9 k-points, 5 steps) to 9.7 min (96 atoms, 6 k-points, 5 steps) on 16 vCPUs, summing to 47 min.", "Our DFT code, r²SCAN+rVV10 single point, 13 runs (spin-polarised): from 49 s (32 atoms, 48 k-points) to 12 min (96 atoms, 8 k-points, cell with vacuum) on 16 vCPUs, summing to 58 min.", "Our DFT code, r²SCAN+rVV10 single point with band energies, 5 runs (spin-polarised): from 30 s (32 atoms, 24 k-points, bands at 1 k-point) to 17 min (96 atoms, 12 k-points, bands at 14 k-points, cell with vacuum) on 16 vCPUs, summing to 34 min.", "Our DFT code, HSE06 single point, 2 runs (32 atoms, 8 k-points, spin-polarised): 16 to 52 min each on 32 vCPUs (AMD EPYC).", "Our DFT code, PBEsol+U single point, 2 runs (32 atoms, 4 k-points, spin-polarised): 64 s to 1.9 min each on 4 vCPUs (AMD EPYC).", "Our DFT code, PBEsol+U search for the lowest filling of the orbitals (32 atoms, 4 k-points, spin-polarised, light settings): 6.8 min on 16 vCPUs (AMD EPYC).", "Our DFT code, HSE06 single point, with its SCF unconverged, 3 runs (64 atoms, spin-polarised, cell with vacuum): from 25 min (6 k-points) to 54 min (4 k-points) on 32 vCPUs, summing to 2.0 h.", "Our DFT code, HSE06 single point, with its SCF unconverged, 2 runs (32 atoms, 6 k-points, spin-polarised, cell with vacuum): 8.0 to 15 min each on 16 vCPUs (AMD EPYC).", "Our DFT code, r²SCAN+rVV10 single point, with its SCF unconverged (64 atoms, 16 k-points, spin-polarised, cell with vacuum): 43 min on 32 vCPUs (Intel Xeon).", "Our DFT code, r²SCAN+rVV10 single point (64 atoms, 16 k-points, spin-polarised, cell with vacuum): 2.1 h on 32 vCPUs (Intel Xeon).", "Our DFT code, r²SCAN+rVV10 single point with band energies, with its SCF unconverged (64 atoms, 16 k-points, bands at 16 k-points, spin-polarised, cell with vacuum): 38 min on 32 vCPUs (Intel Xeon).", "Our DFT code, r²SCAN+rVV10 single point with band energies (64 atoms, 16 k-points, bands at 16 k-points, spin-polarised, cell with vacuum): 4.2 h on 32 vCPUs (Intel Xeon).", "Our DFT code, HSE06 single point, out of memory (64 atoms, 6 k-points, spin-polarised, cell with vacuum): 73 s on 16 vCPUs (Intel Xeon).", "Together these used 393 vCPU-hours.", "These runs were for 4 cuts of its faces together."]}}